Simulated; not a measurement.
{"formula": "MgHF3", "space_group": "P2_1/m", "property": "spin–orbit splittings at the band edges", "method": {"name": "r²SCAN with spin–orbit coupling", "program": "dft", "known_error": "In our tests on 11 semiconductors with no atom heavier than tellurium, r²SCAN's split-off energies were typically 5% under the measured ones (in Carrier and Wei, arXiv:cond-mat/0403409), while its gaps are usually too narrow, and its spin splittings have had only one test against measurement (Sakano et al., arXiv:1205.3005)."}, "notes": ["The bands, and so the gap, were made self-consistent with spin–orbit coupling, with no atom moved.", "The crystal has an inversion, which with time reversal keeps every level twofold, so no band's spins are split.", "The remaining notes are on the crystal's structure and ground state.", "The gap of a halide in r²SCAN+rVV10 is typically 25 to 35% too narrow, by our tests."], "values": {"r²SCAN_gap_without_the_coupling_eV": 8.17, "r²SCAN_gap_with_the_coupling_eV": 8.17, "valence_top_at": "Γ", "conduction_bottom_at": "Γ", "valence_spin_splitting_meV": 0, "valence_spin_splitting_coefficient_α_eV_Å": 0, "conduction_spin_splitting_meV": 0, "conduction_spin_splitting_coefficient_α_eV_Å": 0}, "structure": {"cell": {"a": 4.725, "b": 3.061, "c": 7.002, "beta": 83.26}, "sites": [["Mg", "2e", 0.0638, 0.25, 0.1793], ["H", "2e", 0.2699, 0.25, 0.4993], ["F", "2e", 0.1195, 0.25, 0.6712], ["F", "2e", 0.3583, 0.25, 0.3603], ["F", "2e", 0.785, 0.25, 0.9827]], "relaxed_in": "r²SCAN+rVV10", "starting_structure": "a calculated one from the Alexandria database"}, "ground_state": {"method": "r²SCAN+rVV10", "program": "dft", "energy_above_hull_meV_per_atom": 54, "magnetic_order": "none"}, "notes_on_the_results": {"notes": ["Without the coupling, neither edge is a threefold level that lies clear of the other bands, so no split-off energy is given."]}, "run_times": {"this_property": ["r²SCAN single point, 2 runs (10 atoms): 4 s (96 k-points) and 13 s (384 k-points) on 4 vCPUs (Intel Xeon).", "r²SCAN single point with band energies, 2 runs (10 atoms, 96 k-points): 5 s (bands at 26 k-points) and 7 s (bands at 180 k-points) on 4 vCPUs (Intel Xeon).", "r²SCAN+SOC single point with band energies (10 atoms, 96 k-points, with a search for the band edges over many further k-points): 4 s on 16 vCPUs (Intel Xeon).", "Together these used 3.0 vCPU-minutes."]}}